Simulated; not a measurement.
{"formula": "GeTe", "space_group": "R3m", "property": "a dopant's or impurity's charge states, levels and formation energy", "of": {"defect": "Y on Ge's site"}, "series": ["Guests on Ge's site in GeTe (R3m)", "Y on Ge's site in different crystals"], "results": {"r²SCAN+rVV10": {"method": {"name": "r²SCAN+rVV10 supercell at one k-point, searched from several starting structures in PBEsol, corrected for its size, and set against HSE06's band edges, with the energies of the states that are stable or nearly so from a larger supercell of 100 atoms at four k-points", "program": "VASP 6.6.1 for the supercells and the alignment of the band edges, and our DFT code for the host's permittivities, gap in HSE06 and competing phases, with our own scripts for the search, the relaxations and the size correction", "known_error": "As it's run here, 16 levels of single donors were 0.12 eV from measured ones on average, or 39% of their mean depth. It gave no value for 4 more, which may be the harder ones. For impurities of all sorts it missed our pass mark in Ge, since it lacked over a fifth of the levels and it often mistook the change from one guest to another: 29 levels were 24% of the gap off on average, and mostly too high. The tests of the method as it's run here weren't blind: the calculation, and our rules for which values count, were refined after results on those cases had been seen, though nothing was fitted to them. With earlier builds and no larger supercell, a blind test missed our pass mark on 20 donors, whose depths were 0.15 eV from measured ones on average (75% of the mean depth). Formation energies were checked only for 8 interstitial 3d metals in Si, and were 0.43 eV (16%) from measured ones on average, and mostly too low.", "formation_energies": "They are VASP's, all lowered by 0.02 eV, which is our DFT code's difference from it on single points at a charge of +1, each with its own elements. That is because VASP's PAW files here are lighter."}, "values": {"host_band_gap_in_HSE06_eV": 0.72, "stable_charges": [1, 0], "further_charges_may_be_stable": true, "transition_levels": [{"charges": "+1/0", "rests_on": "a hydrogen-like model with r²SCAN's band mass", "above_valence_band_eV": 0.72, "below_conduction_band_eV": 0.0, "kind": "shallow donor"}], "formation_energy_with_fermi_level_at_valence_band_top_eV": {"+1": 0.8, "0": 1.52}, "formation_energy_with_fermi_level_in_mid_gap_eV": 1.16, "growth_for_these_energies": {"favours_the_defect": "most", "chemical_potentials_from_elements_at_0_K_eV": {"Y": -4.11, "Ge": 0.0}, "in_equilibrium_with": ["elemental Ge", "solid YTe₃ from the Materials Project"]}}, "bader_charges": {"method": "Bader's partition of r²SCAN+rVV10's density in our DFT code, on VASP's structures and spins, in units of e. They are usually much smaller than formal charges.", "by_the_cell's_charge": {"+1": {"guest": 1.81, "atom_that_it_replaces": 0.39, "nearest_neighbours": [{"element": "Te", "count": 6, "mean_charge": -0.59, "in_the_perfect_crystal": -0.39}]}}}, "second_code": {"method": "Our DFT code repeated the stable states in r²SCAN+rVV10 as single points on VASP's structures and spins, with its own PAW files and its own energies of the elements. It then searched each for a lower electronic state, with the spin free and the atoms held. The structures, the band edges, any change in a larger supercell and any hydrogen-like estimate are taken from the first calculation, so those aren't checked.", "formation_energy_from_the_elements_in_mid_gap": {"VASP_eV": -2.93, "dft_eV": -2.95, "difference_as_percent": -0.5}, "search_by_charge": {"+1": "It found no state more than 0.05 eV lower."}}}, "HSE06": {"method": {"name": "HSE06 supercell at one k-point, with the atoms relaxed from where r²SCAN+rVV10 left them after a search in PBEsol, and corrected for its size, with r²SCAN+rVV10's changes of energy in a larger supercell of 100 atoms at four k-points", "program": "Our DFT code, after the semilocal runs in VASP 6.6.1, with our own scripts for the search, the relaxations and the size correction", "known_error": "As it's run here, 19 levels of single donors were 0.10 eV from measured ones on average, or 32% of their mean depth. It gave no value for 1 more, which may be the harder ones. For impurities of all sorts it missed our pass mark in Ge, since it lacked over a fifth of the levels and it often mistook the change from one guest to another: 30 levels were 24% of the gap off on average, and mostly too high. The tests of the method as it's run here weren't blind: the calculation, and our rules for which values count, were refined after results on those cases had been seen, though nothing was fitted to them. With an earlier build of VASP, no larger supercell and the atoms held, a blind test missed our pass mark on 20 donors, whose depths were 0.13 eV from measured ones on average (59% of the mean depth)."}, "values": {"host_band_gap_eV": 0.72, "stable_charges": [1, 0], "further_charges_may_be_stable": true, "transition_levels": [{"charges": "+1/0", "rests_on": "a hydrogen-like model with r²SCAN's band mass", "above_valence_band_eV": 0.72, "below_conduction_band_eV": 0.0, "kind": "shallow donor"}]}}, "DD-RSH-CAM": {"method": {"name": "DD-RSH-CAM supercell at one k-point, with the atoms relaxed from where r²SCAN+rVV10 left them after a search in PBEsol, and corrected for its size, with r²SCAN+rVV10's changes of energy in a larger supercell of 100 atoms at four k-points", "program": "Our DFT code, after the semilocal runs in VASP 6.6.1, with our own scripts for the search, the relaxations and the size correction", "known_error": "As it's run here, 20 levels of single donors were 0.15 eV from measured ones on average, or 50% of their mean depth, and mostly too deep. For impurities of all sorts it missed our pass mark in Ge, since it lacked over a fifth of the levels and it often mistook the change from one guest to another: 30 levels were 23% of the gap off on average, and mostly too high. The tests of the method as it's run here weren't blind: the calculation, and our rules for which values count, were refined after results on those cases had been seen, though nothing was fitted to them. With an earlier build of VASP, no larger supercell and the atoms held, a blind test missed our pass mark on 17 donors, whose depths were 0.19 eV from measured ones on average (79% of the mean depth)."}, "values": {"host_band_gap_eV": 0.54, "stable_charges": [1, 0], "further_charges_may_be_stable": true, "transition_levels": [{"charges": "+1/0", "rests_on": "a hydrogen-like model with r²SCAN's band mass", "above_valence_band_eV": 0.54, "below_conduction_band_eV": 0.0, "kind": "shallow donor"}]}}}, "agreement": "The functionals r²SCAN+rVV10, HSE06 and DD-RSH-CAM agree that this defect can turn positive (a donor level), and that it is stable at a charge of +1 and 0. A level counts here however deep it is, and needn't dope the crystal. Further charges may be stable in each. The one level that can be compared is (+1/0): r²SCAN+rVV10, HSE06 and DD-RSH-CAM make it shallow by the same hydrogen-like model, and differ by under 1% of the gap. These results aren't independent: the hybrids start from r²SCAN+rVV10's structures and spins, or from each other's, and try no other charge, and r²SCAN+rVV10 takes HSE06's band edges.", "formation_energy_from_the_elements_in_mid_gap": {"about": "The guest comes from its element at 0 K, and any atom that it replaces returns to its own, so no compound limits their chemical potentials. The Fermi level is in the middle of HSE06's gap, and each method has its own lowest charge there. The elements have r²SCAN's structures and magnetic orders in each method, but for weak moments and moves worth under 0.05 eV, and any change that r²SCAN found in a larger supercell is added in each. Unless it's noted otherwise, the r²SCAN and rev-vdW-DF2 values are VASP's, shifted by our DFT code's difference from it on single points in r²SCAN. The HSE06 value comes from the same code and supercells as its levels, with no dispersion forces. The rev-vdW-DF2 value comes from single points in VASP on r²SCAN's structures and spins, at each charge within 0.5 eV of the lowest in r²SCAN. HSE06's and rev-vdW-DF2's formation energies haven't been checked against measurements. HSE06's value rests on elemental Y, and a hybrid is poorly suited to a metal with partly filled d bands.", "r²SCAN+rVV10": {"program": "VASP, shifted towards our DFT code", "charge": 1, "energy_eV": -2.95}, "HSE06": {"program": "our DFT code", "charge": 1, "energy_eV": -2.95, "by_charge_with_fermi_level_at_valence_band_top_eV": {"+1": -3.31}}, "rev-vdW-DF2": {"program": "VASP, shifted towards our DFT code", "charge": 1, "energy_eV": -2.34}, "agreement": {"on_the_sign": "they agree", "spread_eV": 0.61, "spread_as_percent_of_the_mean_size": 22}}, "explaining_quantities": {"about": "These are for the first supercell, and the charges that came out stable, except those whose energy is only an estimate. Each functional relaxes from the last one's structure, and stops once it's predicted to gain under 8 meV more (16 in r²SCAN, after its first step), so distances may be a few hundredths of an Å off its own minimum, or still the last one's. One k-point can split bonds that should be equal, by as much as 6% for a soft centre in a narrow gap, and so a splitting of that size doesn't show a real distortion. A guest's move off its site may be false too. Orbitals are Kohn–Sham ones at the supercell's one k-point, which misses the band edges, and count from that functional's own valence-band top with no correction for the cell's charge, so they aren't transition levels. The nearest atoms needn't all be bonded.", "host_band_edges_on_r²SCAN+rVV10's_structure_with_the_mean_potentials_aligned": {"r²SCAN+rVV10": {"valence_band_top_eV": 0.0, "conduction_band_bottom_eV": 0.52}, "HSE06": {"valence_band_top_eV": -0.11, "conduction_band_bottom_eV": 0.61}}, "host_static_permittivity_in_r²SCAN_principal_values": [39.2, 105.8, 105.8], "r²SCAN+rVV10": {"moments_and_shares": "within VASP's atomic spheres", "nearest_atoms_of_the_replaced_atom_Å": {"Te": [2.8, 2.86, 2.86, 3.17, 3.18, 3.23]}, "by_charge": {"+1": {"nearest_atoms_Å": {"Te": [3.04, 3.05, 3.05, 3.08, 3.08, 3.08]}, "guest_off_its_site_Å": 0.37, "largest_move_of_a_host_atom_Å": 0.2, "the_cell's_moment_μB": 0, "highest_filled_orbital": {"eV": -0.49, "percent_on_the_guest": 3}, "lowest_empty_orbital": {"eV": 0.83, "percent_on_the_guest": 4}}}}, "HSE06": {"moments_and_shares": "Hirshfeld's and Voronoi's, in our DFT code", "nearest_atoms_of_the_replaced_atom_Å": {"Te": [2.8, 2.86, 2.86, 3.18, 3.18, 3.23]}, "by_charge": {"+1": {"nearest_atoms_Å": {"Te": [3.03, 3.03, 3.04, 3.05, 3.06, 3.07]}, "guest_off_its_site_Å": 0.33, "largest_move_of_a_host_atom_Å": 0.2, "the_cell's_moment_μB": 0, "highest_filled_orbital": {"eV": -0.56, "percent_on_the_guest": 2}, "lowest_empty_orbital": {"eV": 1.09, "percent_on_the_guest": 2}}}}, "DD-RSH-CAM": {"moments_and_shares": "Hirshfeld's and Voronoi's, in our DFT code", "nearest_atoms_of_the_replaced_atom_Å": {"Te": [2.81, 2.87, 2.87, 3.17, 3.17, 3.22]}, "by_charge": {"+1": {"nearest_atoms_Å": {"Te": [3.05, 3.06, 3.06, 3.06, 3.06, 3.07]}, "guest_off_its_site_Å": 0.33, "largest_move_of_a_host_atom_Å": 0.21, "the_cell's_moment_μB": 0, "highest_filled_orbital": {"eV": -0.55, "percent_on_the_guest": 2}, "lowest_empty_orbital": {"eV": 0.88, "percent_on_the_guest": 2}}}}}, "structure": {"host": {"relaxed_in": "r²SCAN+rVV10", "relaxed_by": "our DFT code", "cell": {"a": 4.171, "c": 10.808}, "sites": [["Ge", "3a", 0, 0, 0], ["Te", "3a", 0, 0, 0.4678]], "starting_structure": "a calculated one from the Materials Project"}, "defect_in_r²SCAN+rVV10": {"supercell_vectors_Å": [[0.0, 0.0, -10.808], [10.428, 6.021, -3.603], [0.0, -12.042, -3.603]], "the_16_nearest_atoms_from_the_guest_by_charge_Å": {"+1": [["Te", 2.11, 1.22, -1.81], ["Te", 0.01, -2.46, -1.8], ["Te", -2.13, 1.24, -1.8], ["Te", 0.04, 2.46, 1.86], ["Te", 2.15, -1.2, 1.85], ["Te", -2.09, -1.21, 1.91], ["Ge", 2.06, -1.21, -3.3], ["Ge", -0.03, 2.4, -3.3], ["Ge", -2.12, -1.22, -3.32], ["Ge", 2.07, 3.62, 0.37], ["Ge", -2.11, 3.6, 0.37], ["Ge", 2.07, -3.62, 0.37], ["Ge", 4.17, -0.01, 0.37], ["Ge", -2.11, -3.64, 0.38], ["Ge", -4.21, -0.01, 0.38], ["Ge", 2.08, 1.2, 3.99]]}}}, "notes": {"on all the methods": ["Charges from +1 to −1 were calculated, in a supercell of 50 atoms whose images lie 10.8 Å apart. There, at one mean-value k-point, away from Γ, VASP relaxed 28 defect structures with PBEsol, and then, with r²SCAN+rVV10, the best at each charge that the defect held. A relaxation stops, often at its first step in the second functional, once it is predicted to gain under 4 meV more in the first or 8 meV in the second (16 after its first step), and that gain is counted. One that runs out of steps may have up to 50 meV left. The size correction (after Kumagai and Oba) uses a static permittivity of 39 to 106 by axis. Of the structures in PBEsol, 16 began from random distortions, at charges of +1 and −1, and ten of these came to no usable end. Where PBEsol left other forms near the best there, the lowest few were relaxed in r²SCAN+rVV10 too. That stage found no clearly lower state that is counted.", "At a charge of −1 the extra electrons spread widely from each of the search's usual starting structures that settled in PBEsol, whose conduction band lies too low. So four distorted starting structures were relaxed again at a k-point where that band lies 0.08 eV higher. The lowest structure that kept those electrons localised gave no such state back at the usual k-point, with its atoms held. A DX centre isn't ruled out.", "Only the nearest neighbours are listed, so longer bonds may be left out.", "Every value leaves out spin–orbit coupling, which in r²SCAN+rVV10 narrows the host's gap by 0.10 eV (20%).", "The host was relaxed with its symmetry kept. On a coarser k-mesh that both codes took, VASP's gap with the supercell's PAW files differs from our DFT code's in HSE06 by −0.020 eV (−2.7%), and in DD-RSH-CAM by +0.030 eV (+5.5%).", "DD-RSH-CAM's share of exact exchange comes from the electronic permittivity in r²SCAN, and wasn't made self-consistent. Fitted to the screening in the random-phase approximation on r²SCAN's bands, its inverse range is 1.21 Å⁻¹.", "The search can still miss a lower structure. In 91 settled defects of a random sample, twelve further random starting structures at each charge that they held lowered the least energy at some Fermi level by over 0.1 eV in 11, in r²SCAN's first supercell. The median of those falls was 0.4 eV (17% of the gap), and the largest 1.9 eV. Counting unstable charges too, 27 of 424 states fell by over 0.1 eV. This record's values include no such further random structures.", "To scale any error here, 0.1 eV is 14% of this crystal's gap in HSE06. The tests and other runs of ours that the methods' notes cite mostly used earlier builds of the programs."], "on r²SCAN+rVV10": ["Aligned by the mean electrostatic potential, HSE06's valence-band top lies 0.11 eV below r²SCAN+rVV10's, and its conduction-band bottom 0.09 eV above r²SCAN+rVV10's, whose gap is 0.52 eV with the supercell's settings. Unless it is said below, a deep level stays put while those edges move, so its depth changes by that edge's shift.", "With r²SCAN+rVV10, VASP also relaxed the states that are stable or nearly so in a larger supercell, of 100 atoms whose images lie 14.0 Å apart, and corrected them likewise. That changed their energies by −0.12 eV at +1. In that cell they and the perfect crystal were last relaxed with four k-points in place of one, which by itself changed their energies by up to 0.09 eV. One k-point had distorted the perfect crystal there, by 0.06 Å (root mean square), which the four undid. The first supercell keeps such a distortion, of 0.04 Å in r²SCAN+rVV10, so its structures are less sure. The results include those changes, while the structures are the first cell's. Any other charge takes the change of the nearest one that was repeated. Counting from the valence-band top, the first cell alone gave (+1/0) shallow, under 0.01 eV from the conduction-band bottom by a hydrogen-like model. A still larger cell might move the formation energy by up to as much again, either way.", "The level (+1/0) is shallow: no deeper state of its electron was found by a search that began in PBEsol, and a hydrogen-like model with a calculated band mass of 0.19 free-electron masses binds it by under 0.01 eV.", "At a charge of +1, it has 6 Te at 3.04 to 3.08 Å, where Ge had 6 Te at 2.81 to 3.23 Å, and lies 0.4 Å off the site.", "With the Fermi level at the valence-band top, the formation energy is 2.72 eV at a charge of −1. By these runs that charge is never stable, and in a larger cell the defect may not keep it.", "The chemical potentials rest on energies at 0 K in r²SCAN+rVV10, by our DFT code, of the elements, the host and any competing phases, each relaxed within its symmetry and searched for lower magnetic states in small cells. Those phases were picked from lists of known and predicted crystals by earlier calculations and learned potentials' estimates, so one may have been missed. Unmeasured cells that seem to be only the host with a little of the guest weren't counted."], "on HSE06": ["Our DFT code then relaxed the perfect cell and three of the defect's structures in HSE06, on the same lattice but without dispersion forces. The perfect cell's atoms moved by up to 0.01 Å, which gained 0.01 eV, and the defect's structures were given the same moves beforehand. The valence-band top and the gap of 0.72 eV are HSE06's by our DFT code for the crystal's own cell, whose atoms were relaxed likewise, but on a k-mesh and with its symmetry kept. That hardly changed the gap.", "At each structure's end our DFT code searched for a lower electronic state, with the net spin free. The atoms were held in that search, so it can miss a state that is lower only once they have moved. For the states that count it found none more than 0.03 eV lower.", "With r²SCAN+rVV10, VASP also relaxed the states that are stable or nearly so in a larger supercell, of 100 atoms whose images lie 14.0 Å apart, and corrected them likewise. That changed their energies by −0.12 eV at +1. In that cell they and the perfect crystal were last relaxed with four k-points in place of one, which by itself changed their energies by up to 0.09 eV. One k-point had distorted the perfect crystal there, by 0.06 Å (root mean square), which the four undid. The first supercell keeps such a distortion, of 0.04 Å in r²SCAN+rVV10, so its structures are less sure. HSE06 wasn't run in that cell, and its energies at those charges are given the same changes. Any other charge takes the change of the nearest one that was repeated.", "As the Fermi level rises through the gap, the defect's charge goes from +1 to 0. (+1/0) is shallow: no deeper state of its electron was found, and a hydrogen-like model with a calculated band mass of 0.19 free-electron masses binds it by under 0.01 eV. No negative state was found to be stable in the gap (though the crossing (+1/−1) lies only 0.20 eV inside the conduction band).", "Counting from the valence-band top, the study from r²SCAN+rVV10's energies, in the same gap, has (+1/0) shallow, under 0.01 eV from the conduction-band bottom by a hydrogen-like model.", "At a charge of +1, it has 6 Te at 3.03 to 3.07 Å, where Ge had 6 Te at 2.81 to 3.24 Å, and lies 0.3 Å off the site.", "In HSE06 some of the charge is in a band at a charge of 0, so that state is left out.", "The defect's own relaxation in HSE06 gained 0.01 eV at +1 and 0.04 eV at −1.", "These further numbers aren't settled. A state at a charge of 0 isn't counted, since some of the charge is in a band. If it is counted, then by HSE06's own states, at +1, 0 and −1, (+1/0) lies 0.19 eV inside the conduction band. The energy of so spread an electron depends on the cell. At its one k-point, the perfect crystal's lowest empty level lies 0.38 eV above the conduction-band bottom, and the electron gains up to 0.10 eV by exchange with itself.", "A shallow level's depth isn't the hybrid's own, since the model takes the mass and permittivity that the study in r²SCAN used."], "on DD-RSH-CAM": ["Our DFT code then relaxed the perfect cell and three of the defect's structures in DD-RSH-CAM, on the same lattice but without dispersion forces. The perfect cell's atoms moved by up to 0.01 Å, which gained 0.01 eV, and the defect's structures were given the same moves beforehand. The valence-band top and the gap of 0.54 eV are DD-RSH-CAM's by our DFT code for the crystal's own cell, whose atoms were relaxed likewise, but on a k-mesh and with its symmetry kept. That narrowed the gap by 0.01 eV. DD-RSH-CAM's share of exact exchange falls from 100% at short range to 3% at long range, which is the inverse of the crystal's electronic permittivity, and is half way between at 0.4 Å.", "At each structure's end our DFT code searched for a lower electronic state, with the net spin free. The atoms were held in that search, so it can miss a state that is lower only once they have moved. For the states that count it found none more than 0.03 eV lower.", "With r²SCAN+rVV10, VASP also relaxed the states that are stable or nearly so in a larger supercell, of 100 atoms whose images lie 14.0 Å apart, and corrected them likewise. That changed their energies by −0.12 eV at +1. In that cell they and the perfect crystal were last relaxed with four k-points in place of one, which by itself changed their energies by up to 0.09 eV. One k-point had distorted the perfect crystal there, by 0.06 Å (root mean square), which the four undid. The first supercell keeps such a distortion, of 0.04 Å in r²SCAN+rVV10, so its structures are less sure. DD-RSH-CAM wasn't run in that cell, and its energies at those charges are given the same changes. Any other charge takes the change of the nearest one that was repeated.", "As the Fermi level rises through the gap, the defect's charge goes from +1 to 0. (+1/0) is shallow: no deeper state of its electron was found, and a hydrogen-like model with a calculated band mass of 0.19 free-electron masses binds it by under 0.01 eV. No negative state was found to be stable in the gap (though the crossing (+1/−1) lies only 0.19 eV inside the conduction band).", "Counting from the valence-band top, the study from r²SCAN+rVV10's energies, in HSE06's gap of 0.7 eV, has (+1/0) shallow, under 0.01 eV from the conduction-band bottom by a hydrogen-like model.", "At a charge of +1, it has 6 Te at 3.06 Å, where Ge had 6 Te at 2.82 to 3.22 Å, and lies 0.3 Å off the site.", "In DD-RSH-CAM some of the charge is in a band at a charge of 0, so that state is left out.", "The defect's own relaxation in DD-RSH-CAM gained 0.01 eV at +1 and 0.01 eV at −1.", "These further numbers aren't settled. A state at a charge of 0 isn't counted, since some of the charge is in a band. If it is counted, then by DD-RSH-CAM's own states, at +1, 0 and −1, (+1/0) lies 0.17 eV inside the conduction band. The energy of so spread an electron depends on the cell. At its one k-point, the perfect crystal's lowest empty level lies 0.37 eV above the conduction-band bottom, and the electron gains up to 0.05 eV by exchange with itself.", "A shallow level's depth isn't the hybrid's own, since the model takes the mass and permittivity that the study in r²SCAN used."]}, "run_times": ["HSE06 single point, with a search for lower states, in our DFT code (50 atoms): 11 s on one H200.", "HSE06 relaxation, with a search for lower states, in our DFT code, 4 runs (50 atoms): 9 to 31 s each on one H200.", "HSE06 band edges of the host in our DFT code (2 atoms): 6 s on 16 vCPUs (AMD EPYC).", "HSE06 relaxation of the host's own cell in our DFT code (2 atoms): 12 s on 8 vCPUs (AMD EPYC).", "HSE06 band edges of the host in our DFT code (2 atoms): 37 s on 8 vCPUs (Intel Xeon).", "DD-RSH-CAM single point, with a search for lower states, in our DFT code (50 atoms): 15 s on one H200.", "DD-RSH-CAM relaxation, with a search for lower states, in our DFT code, 2 runs (50 atoms): 11 to 20 s each on one H200.", "DD-RSH-CAM band edges of the host in our DFT code (2 atoms): 9 s on 16 vCPUs (AMD EPYC).", "DD-RSH-CAM relaxation of the host's own cell in our DFT code (2 atoms): 9 s on 8 vCPUs (AMD EPYC).", "DD-RSH-CAM band edges of the host in our DFT code (2 atoms): 42 s on 8 vCPUs (Intel Xeon).", "DD-RSH-CAM relaxation, with a search for lower states, in our DFT code, 2 runs (50 atoms): 781 to 923 s each on 8 vCPUs (Intel Xeon).", "HSE06 single point of a reference in our DFT code, 2 runs (2 atoms): 16 to 20 s each on 8 vCPUs (AMD EPYC).", "r²SCAN+rVV10 single point, with a search for lower states, in our DFT code, 2 runs (50 atoms): 55 to 93 s each on 8 vCPUs (AMD EPYC, Intel Xeon).", "r²SCAN+rVV10 single point of a reference in our DFT code, 2 runs (2 atoms): 5 to 9 s each on 8 vCPUs (AMD EPYC, Intel Xeon)."]}